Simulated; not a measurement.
{"material": "Na on GaP(110)", "family": "semiconductors under one contact", "design": {"semiconductor": "GaP", "face": "(110)", "contact": "Na"}, "name": "Na on GaP(110)", "semiconductor": "GaP", "semiconductor_face": "(110)", "contact": "Na", "contact_structure": "bcc", "contact_space_group": "Im-3m", "spin": "none, so any magnetic order is left out", "terminating_element": null, "segregated_element": null, "method": "Periodic cells of alternating semiconductor and contact, each with two interfaces and its own orientation of the contact, which takes the strain. The learned potential PET-MAD chose each cell's endings and arrangement. Our DFT code then relaxed all but the semiconductor's middle in r²SCAN (PAW, 480 eV). A barrier joins r²SCAN's Fermi level to the bulk's HSE06 band edges through the electrostatic potential in that middle, with spin–orbit coupling in the valence edge. It and the interface energy are means of the cell's two interfaces. The interface energy is against the bulk semiconductor and the strained contact, whose strain energy is the learned potential's, at the chemical potentials given, which are in the middle of any range that is left free, and against the pure element for any added atoms. That with no reservoir has each cell at the potentials that favour it least, of those that the two crystals allow. A relaxation has settled once its forces are under 0.12 eV/Å and the next step promises under 0.03 eV, or once they are under 0.35 eV/Å and two steps have gained under 0.03 eV.", "check_against_measurements": {"summary": "The calculated electron barriers were compared with 84 published values, for cleanly laid metals and a few silicides on 16 semiconductors, and their difference between two semiconductors under one contact was 0.42 eV off (root mean square), or 0.38 eV without two partly finished cases. Diamond, SiC, GaN and ZnO were then set aside, as their barriers had been 0.6 to 1.2 eV off in separate checks of changing the contact, and on the other eleven it was 0.30 eV off, against 0.58 eV for predicting none, with barriers that were 0.16 eV too low on average, and nearly 0.4 eV on ZnS, ZnTe and CdTe. The difference between two contacts on one III–V crystal was worse than predicting none, and so was that between two nitrides or other such compounds on Si or Ge. On Ge, counting a later comparison, six of the seven contacts that were calculated under 0.35 eV measure 0.49 to 0.60. The ordered alloys, InAs, GaSb, AlSb, AlP, BP, BAs, BeTe, CdSe, the polar faces of CdS, compound contacts on any of these but Si and Ge, hole barriers, interface energies and the effect of changing the face are unchecked.", "properties": {"electron barrier": {"bar": "missed, with an error in a change of 0.42 eV, against a bar of 0.40 and 1.50 for predicting no change, once two partly finished cases are counted", "least_change_taken_as_resolved": "0.45 eV"}}, "failed": {"a barrier's change between two contacts on one III–V crystal": "an error in a change of 0.22 eV, against a bar of 0.40 and 0.17 for predicting no change", "a barrier's change between two nitrides or other such compounds on Si or Ge": "an error in a change of 0.36 eV, against a bar of 0.40 and 0.26 for predicting no change"}}, "notes": ["every interface is clean and at 0 K; the search lets the outer 3 to 4 Å of each crystal mix, which for a reactive metal can take up most or all of the contact, as that may be only 11 Å thick", "the search is short and can miss the lowest arrangement, and the barriers have no image lowering or band bending", "the k-mesh is shifted to leave out the zone's centre, so states at a band's very edge aren't sampled; a negative barrier means that the Fermi level lies in the band, and its size is rough", "VASP supplied the band edges' small steps from the k-mesh to the true extrema, and the spin–orbit shift"], "caution": "Some of these results are doubtful; see the notes after them.", "electron_barrier_eV": 1.03, "hole_barrier_eV": 1.21, "hse06_band_gap_eV": 2.23, "interface_energy_J_per_m2": -0.14, "interface_energy_with_no_reservoir_J_per_m2": 0.1, "values_are": "means over the cells", "cells_without_a_result": 0, "barrier_standard_error_eV": 0.12, "barrier_standard_error_is": "from the difference between a cell's two interfaces", "chemical_potentials_against_the_elements_eV": {"Ga": -0.53, "P": -0.53, "Na": 0.0}, "cells": [{"contact_face": "(100)", "contact_strains_percent": [2.0, -3.8], "area_angstrom2": 105.0, "formula": "Ga65Na41P73", "electron_barrier_eV": 0.9, "hole_barrier_eV": 1.33, "interface_energy_J_per_m2": -0.19, "rough_electron_barriers_at_the_semiconductors_upper_and_lower_faces_from_the_field_in_its_middle_eV": [0.64, 1.17], "k_mesh": [4, 2, 1], "largest_force_eV_per_angstrom": 0.103, "relaxation_settled": true, "thickest_mixed_layer_angstrom": 3.6, "contact_atoms": 41, "contact_atoms_over_3.6_angstrom_from_the_semiconductors": 9, "structure_from_the_learned_potential": {"lattice_angstrom": [[-7.707, 5.45, 0.0], [-3.854, -10.9, 0.0], [-0.032, 2.038, 39.119]], "species": ["P", "Na", "Na", "Na", "Na", "Na", "P", "P", "P", "Na", "Na", "Na", "Na", "Na", "P", "Ga", "P", "P", "Ga", "Ga", "Na", "Ga", "P", "P", "P", "Ga", "P", "Ga", "P", "Ga", "Ga", "Ga", "Ga", "Ga", "Ga", "Ga", "P", "Ga", "P", "P", "P", "P", "Ga", "P", "Ga", "P", "Ga", "P", "Ga", "P", "Ga", "P", "Ga", "P", "Ga", "P", "Ga", "P", "Ga", "P", "Ga", "P", "Ga", "P", "Ga", "P", "Ga", "P", "Ga", "P", "Ga", "P", "Ga", "P", "Ga", "P", "Ga", "P", "Ga", "P", "Ga", "P", "Ga", "P", "Ga", "P", "Ga", "P", "Ga", "P", "Ga", "P", "Ga", "P", "Ga", "P", "Ga", "P", "Ga", "P", "Ga", "P", "Ga", "P", "Ga", "P", "Ga", "P", "Ga", "P", "Ga", "P", "P", "P", "P", "P", "P", "Ga", "Ga", "Ga", "Ga", "Ga", "Ga", "P", "Ga", "Ga", "Ga", "P", "P", "Ga", "P", "P", "Ga", "Ga", "P", "Ga", "P", "P", "P", "P", "Ga", "Ga", "Na", "Na", "P", "Na", "P", "Na", "Na", "P", "P", "Na", "Na", "Na", "Ga", "Na", "Na", "P", "Na", "P", "Na", "Na", "Na", "Na", "Na", "Na", "Na", "Na", "Na", "Na", "Na", "Na", "Na", "Na", "Na", "Na", "Na", "Na", "Na"], "cartesian_positions_angstrom": [[-4.621, 1.523, -14.844], [-5.566, -7.127, -14.332], [-4.354, -1.446, -14.383], [-7.357, 0.206, -15.04], [-7.1, 3.415, -14.166], [-2.218, -6.241, -13.864], [-1.88, -3.463, -13.991], [-7.247, -2.231, -13.359], [-4.154, 3.04, -13.132], [-2.423, 0.51, -12.889], [-4.511, -3.94, -12.751], [-7.83, -4.849, -12.445], [-5.957, 0.584, -12.391], [-3.387, -9.235, -12.089], [-4.338, -6.581, -11.877], [-1.829, -2.653, -11.736], [-7.647, 4.343, -11.598], [-3.926, -1.316, -11.503], [-6.257, -2.023, -11.155], [-6.382, -7.59, -11.205], [-9.257, -1.641, -11.063], [-5.47, 3.377, -11.156], [-1.812, -4.2, -9.845], [-5.931, -4.023, -9.717], [-9.567, -4.084, -9.718], [-3.95, -5.381, -9.793], [-1.96, 1.486, -9.685], [-7.395, -0.085, -9.666], [-5.667, 1.531, -9.608], [-7.761, -5.608, -9.55], [-7.68, 5.538, -9.565], [-3.8, 0.031, -9.596], [-1.914, -2.81, -7.828], [-9.602, -2.723, -7.776], [-5.807, -2.748, -7.704], [-5.761, -8.148, -7.686], [-3.846, -6.768, -7.811], [-5.788, 2.777, -7.622], [-7.745, 4.096, -7.707], [-3.843, -1.409, -7.731], [-7.679, -1.32, -7.672], [-7.694, -6.813, -7.58], [-3.835, -0.034, -5.801], [-5.761, -4.09, -5.772], [-7.711, -5.397, -5.73], [-5.773, 1.344, -5.765], [-0.005, 0.002, -5.774], [-1.93, -4.082, -5.812], [-3.84, -5.468, -5.816], [-5.775, -9.54, -5.781], [-7.716, 0.014, -5.756], [-9.649, -4.055, -5.802], [-5.781, -8.175, -3.854], [-3.854, -1.362, -3.854], [-5.781, -2.725, -3.854], [-7.708, -6.812, -3.854], [-9.634, -2.725, -3.854], [-7.708, 4.088, -3.854], [-1.927, -2.725, -3.854], [-3.854, -6.812, -3.854], [-5.781, 2.725, -3.854], [-7.708, -1.362, -3.854], [-3.854, -5.45, -1.927], [-5.781, -9.538, -1.927], [-3.854, 0.0, -1.927], [-5.781, -4.088, -1.927], [-7.708, 0.0, -1.927], [-9.634, -4.088, -1.927], [-3.854, -10.9, -1.927], [-1.927, -4.088, -1.927], [-7.708, -5.45, -1.927], [-5.781, 1.362, -1.927], [-1.927, -2.725, 0.0], [-3.854, -6.812, 0.0], [-5.781, -8.175, 0.0], [-3.854, -1.362, 0.0], [-5.781, 2.725, 0.0], [-7.708, -1.362, 0.0], [-9.634, -2.725, 0.0], [-7.708, 4.088, 0.0], [-5.781, -2.725, 0.0], [-7.708, -6.812, 0.0], [-3.854, -10.9, 1.927], [-1.927, -4.088, 1.927], [-3.854, -5.45, 1.927], [-5.781, -9.538, 1.927], [-7.708, -5.45, 1.927], [-5.781, 1.362, 1.927], [-7.708, 0.0, 1.927], [-9.634, -4.088, 1.927], [-3.854, 0.0, 1.927], [-5.781, -4.088, 1.927], [-9.634, -2.725, 3.854], [-7.708, 4.088, 3.854], [-1.927, -2.725, 3.854], [-3.854, -6.812, 3.854], [-5.781, -2.725, 3.854], [-7.708, -6.812, 3.854], [-5.781, 2.725, 3.854], [-7.708, -1.362, 3.854], [-5.781, -8.175, 3.854], [-3.854, -1.362, 3.854], [-7.714, -0.004, 5.778], [-9.641, -4.109, 5.763], [-3.874, -10.903, 5.778], [-1.93, -4.096, 5.808], [-3.846, 0.001, 5.759], [-5.791, -4.079, 5.803], [-7.697, -5.454, 5.775], [-5.779, 1.348, 5.754], [-3.862, -5.446, 5.784], [-5.782, -9.53, 5.782], [-3.85, -1.41, 7.649], [-7.727, 4.057, 7.696], [-7.688, -6.818, 7.704], [-7.739, -1.358, 7.729], [-3.858, -6.777, 7.746], [-5.788, 2.745, 7.628], [-9.665, -2.72, 7.644], [-5.752, -8.178, 7.71], [-5.796, -2.722, 7.742], [-1.935, -2.772, 7.766], [-3.864, 0.013, 9.468], [-5.803, 1.318, 9.492], [-7.791, 0.008, 9.653], [-7.644, -5.444, 9.616], [-7.708, 5.3, 9.682], [-9.649, -4.178, 9.553], [-1.907, 1.29, 9.606], [-3.877, -5.433, 9.716], [-5.765, -4.022, 9.737], [-1.99, -4.002, 9.834], [-9.703, -2.416, 10.989], [-5.5, 2.724, 11.29], [-3.962, -1.052, 11.545], [-5.905, -8.236, 11.484], [-7.652, -6.682, 11.598], [-7.796, -1.348, 11.672], [-7.534, 4.032, 11.71], [-3.926, -6.874, 11.666], [-5.765, -2.607, 11.674], [-1.973, -2.476, 11.804], [-7.447, 1.183, 12.571], [-3.719, -9.774, 12.856], [-4.516, 0.704, 12.928], [-8.264, -4.3, 13.004], [-2.611, 1.566, 13.625], [-9.91, -1.097, 13.912], [-5.705, -6.351, 13.778], [-5.845, -3.402, 13.899], [-1.869, -3.43, 14.031], [-6.583, -0.852, 14.669], [-7.963, 4.282, 14.69], [-4.843, 3.55, 14.362], [-3.911, -4.196, 14.718], [-3.412, -1.08, 14.784], [-4.694, -8.807, 15.935], [-9.852, -4.655, 15.353], [-7.063, -4.612, 16.174], [-4.108, -5.84, 16.332], [-9.351, 1.131, 16.764], [-3.114, 2.27, 18.861], [-9.392, 4.171, 18.95], [-6.11, 0.862, 17.8], [-4.672, -2.891, 17.814], [-9.632, -2.331, 17.09], [-9.837, -6.025, 17.799], [-5.878, 3.463, 21.277], [-4.95, -0.189, 20.742], [-8.718, 0.785, 20.491], [-7.59, -2.979, 20.051], [-4.585, -6.045, 19.16], [-11.239, -4.0, 20.471], [-9.573, 4.673, 22.481], [-7.058, -1.43, 23.326], [-4.289, -3.583, 21.833], [-10.55, -1.624, 22.849], [-8.306, -4.8, 23.005], [-2.52, 3.129, 22.383]]}, "structure_relaxed_in_r2scan": {"lattice_angstrom": [[-7.707, 5.45, 0.0], [-3.854, -10.9, 0.0], [0.022, 2.042, 39.17]], "species": ["P", "Na", "Na", "Na", "Na", "Na", "P", "P", "P", "Na", "Na", "Na", "Na", "Na", "P", "Ga", "P", "P", "Ga", "Ga", "Na", "Ga", "P", "P", "P", "Ga", "P", "Ga", "P", "Ga", "Ga", "Ga", "Ga", "Ga", "Ga", "Ga", "P", "Ga", "P", "P", "P", "P", "Ga", "P", "Ga", "P", "Ga", "P", "Ga", "P", "Ga", "P", "Ga", "P", "Ga", "P", "Ga", "P", "Ga", "P", "Ga", "P", "Ga", "P", "Ga", "P", "Ga", "P", "Ga", "P", "Ga", "P", "Ga", "P", "Ga", "P", "Ga", "P", "Ga", "P", "Ga", "P", "Ga", "P", "Ga", "P", "Ga", "P", "Ga", "P", "Ga", "P", "Ga", "P", "Ga", "P", "Ga", "P", "Ga", "P", "Ga", "P", "Ga", "P", "Ga", "P", "Ga", "P", "Ga", "P", "Ga", "P", "P", "P", "P", "P", "P", "Ga", "Ga", "Ga", "Ga", "Ga", "Ga", "P", "Ga", "Ga", "Ga", "P", "P", "Ga", "P", "P", "Ga", "Ga", "P", "Ga", "P", "P", "P", "P", "Ga", "Ga", "Na", "Na", "P", "Na", "P", "Na", "Na", "P", "P", "Na", "Na", "Na", "Ga", "Na", "Na", "P", "Na", "P", "Na", "Na", "Na", "Na", "Na", "Na", "Na", "Na", "Na", "Na", "Na", "Na", "Na", "Na", "Na", "Na", "Na", "Na", "Na"], "cartesian_positions_angstrom": [[-4.609, 1.606, -14.731], [-5.567, -7.128, -14.381], [-4.354, -1.452, -14.442], [-7.354, 0.213, -15.102], [-7.167, 3.492, -14.223], [-2.244, -6.284, -13.987], [-1.879, -3.487, -13.924], [-7.217, -2.231, -13.322], [-4.158, 3.103, -13.079], [-2.435, 0.512, -12.918], [-4.526, -3.951, -12.78], [-7.832, -4.846, -12.491], [-5.992, 0.568, -12.42], [-3.378, -9.262, -12.171], [-4.329, -6.586, -11.861], [-1.853, -2.686, -11.719], [-7.682, 4.32, -11.576], [-3.922, -1.321, -11.5], [-6.247, -2.022, -11.154], [-6.355, -7.584, -11.192], [-9.252, -1.634, -11.134], [-5.541, 3.354, -11.165], [-1.813, -4.198, -9.817], [-5.92, -4.019, -9.709], [-9.564, -4.083, -9.727], [-3.936, -5.383, -9.807], [-1.956, 1.481, -9.668], [-7.405, -0.098, -9.654], [-5.67, 1.518, -9.604], [-7.746, -5.625, -9.595], [-7.683, 5.544, -9.571], [-3.8, 0.03, -9.606], [-1.911, -2.805, -7.824], [-9.607, -2.726, -7.783], [-5.808, -2.747, -7.704], [-5.762, -8.151, -7.68], [-3.845, -6.772, -7.809], [-5.781, 2.773, -7.626], [-7.739, 4.096, -7.704], [-3.842, -1.403, -7.726], [-7.686, -1.332, -7.656], [-7.692, -6.812, -7.593], [-3.837, -0.03, -5.802], [-5.758, -4.092, -5.769], [-7.708, -5.399, -5.743], [-5.774, 1.344, -5.759], [-0.003, 0.002, -5.779], [-1.928, -4.077, -5.806], [-3.834, -5.469, -5.821], [-5.775, -9.541, -5.775], [-7.718, 0.015, -5.758], [-9.646, -4.058, -5.801], [-5.781, -8.175, -3.854], [-3.854, -1.362, -3.854], [-5.781, -2.725, -3.854], [-7.708, -6.812, -3.854], [-9.634, -2.725, -3.854], [-7.708, 4.088, -3.854], [-1.927, -2.725, -3.854], [-3.854, -6.812, -3.854], [-5.781, 2.725, -3.854], [-7.708, -1.362, -3.854], [-3.854, -5.45, -1.927], [-5.781, -9.538, -1.927], [-3.854, 0.0, -1.927], [-5.781, -4.088, -1.927], [-7.708, 0.0, -1.927], [-9.634, -4.088, -1.927], [-3.854, -10.9, -1.927], [-1.927, -4.088, -1.927], [-7.708, -5.45, -1.927], [-5.781, 1.362, -1.927], [-1.927, -2.725, 0.0], [-3.854, -6.812, 0.0], [-5.781, -8.175, 0.0], [-3.854, -1.362, 0.0], [-5.781, 2.725, 0.0], [-7.708, -1.362, 0.0], [-9.634, -2.725, 0.0], [-7.708, 4.088, 0.0], [-5.781, -2.725, 0.0], [-7.708, -6.812, 0.0], [-3.854, -10.9, 1.927], [-1.927, -4.088, 1.927], [-3.854, -5.45, 1.927], [-5.781, -9.538, 1.927], [-7.708, -5.45, 1.927], [-5.781, 1.362, 1.927], [-7.708, 0.0, 1.927], [-9.634, -4.088, 1.927], [-3.854, 0.0, 1.927], [-5.781, -4.088, 1.927], [-9.634, -2.725, 3.854], [-7.708, 4.088, 3.854], [-1.927, -2.725, 3.854], [-3.854, -6.812, 3.854], [-5.781, -2.725, 3.854], [-7.708, -6.812, 3.854], [-5.781, 2.725, 3.854], [-7.708, -1.362, 3.854], [-5.781, -8.175, 3.854], [-3.854, -1.362, 3.854], [-7.717, -0.006, 5.783], [-9.641, -4.106, 5.763], [-3.871, -10.907, 5.779], [-1.93, -4.093, 5.802], [-3.847, -0.001, 5.762], [-5.788, -4.077, 5.799], [-7.697, -5.454, 5.776], [-5.781, 1.349, 5.752], [-3.86, -5.449, 5.79], [-5.78, -9.532, 5.779], [-3.853, -1.403, 7.652], [-7.729, 4.063, 7.696], [-7.686, -6.815, 7.702], [-7.736, -1.354, 7.729], [-3.853, -6.775, 7.747], [-5.787, 2.75, 7.634], [-9.66, -2.719, 7.659], [-5.746, -8.176, 7.71], [-5.797, -2.722, 7.744], [-1.937, -2.773, 7.769], [-3.861, 0.018, 9.484], [-5.803, 1.326, 9.487], [-7.796, 0.008, 9.668], [-7.654, -5.435, 9.618], [-7.7, 5.308, 9.69], [-9.647, -4.164, 9.554], [-1.901, 1.298, 9.596], [-3.88, -5.437, 9.732], [-5.767, -4.017, 9.726], [-1.993, -4.001, 9.817], [-9.695, -2.421, 11.036], [-5.521, 2.745, 11.288], [-3.962, -1.044, 11.552], [-5.89, -8.229, 11.487], [-7.648, -6.689, 11.583], [-7.78, -1.333, 11.666], [-7.549, 4.038, 11.703], [-3.927, -6.848, 11.669], [-5.763, -2.598, 11.673], [-1.986, -2.476, 11.809], [-7.434, 1.177, 12.62], [-3.714, -9.785, 12.912], [-4.506, 0.7, 12.939], [-8.273, -4.32, 13.024], [-2.602, 1.576, 13.591], [-9.91, -1.168, 13.974], [-5.722, -6.346, 13.803], [-5.838, -3.415, 13.864], [-1.862, -3.408, 13.998], [-6.559, -0.893, 14.769], [-7.947, 4.249, 14.812], [-4.85, 3.535, 14.438], [-3.892, -4.218, 14.664], [-3.388, -1.059, 14.87], [-4.728, -8.841, 16.02], [-9.851, -4.626, 15.314], [-7.068, -4.561, 16.235], [-4.11, -5.847, 16.255], [-9.352, 1.146, 16.795], [-3.091, 2.287, 18.923], [-9.423, 4.224, 18.958], [-6.065, 0.876, 17.771], [-4.687, -2.834, 17.844], [-9.638, -2.358, 17.161], [-9.827, -5.975, 17.789], [-5.923, 3.476, 21.183], [-4.918, -0.171, 20.808], [-8.694, 0.806, 20.539], [-7.614, -2.987, 20.032], [-4.554, -6.053, 19.109], [-11.282, -3.993, 20.469], [-9.546, 4.63, 22.553], [-7.059, -1.412, 23.367], [-4.291, -3.592, 21.794], [-10.589, -1.592, 22.794], [-8.32, -4.787, 22.968], [-2.533, 3.093, 22.416]]}}, {"contact_face": "(110)", "contact_strains_percent": [5.4, 5.4], "area_angstrom2": 84.0, "formula": "Ga52Na30P56", "electron_barrier_eV": 1.2, "hole_barrier_eV": 1.03, "interface_energy_J_per_m2": -0.24, "rough_electron_barriers_at_the_semiconductors_upper_and_lower_faces_from_the_field_in_its_middle_eV": [0.91, 1.49], "k_mesh": [4, 4, 1], "largest_force_eV_per_angstrom": 0.089, "relaxation_settled": true, "thickest_mixed_layer_angstrom": 4.7, "contact_atoms": 30, "contact_atoms_over_3.6_angstrom_from_the_semiconductors": 1, "structure_from_the_learned_potential": {"lattice_angstrom": [[7.707, 0.0, 0.0], [0.0, 10.9, 0.0], [0.297, -1.455, 36.582]], "species": ["P", "Na", "Na", "Na", "Na", "Na", "Na", "P", "Na", "Na", "Na", "P", "P", "Na", "Ga", "Na", "Ga", "Na", "P", "Ga", "P", "Ga", "P", "P", "Ga", "Ga", "P", "P", "Ga", "Ga", "P", "P", "Ga", "Ga", "Ga", "Ga", "Ga", "Ga", "P", "P", "P", "P", "Ga", "P", "Ga", "P", "Ga", "P", "Ga", "P", "Ga", "P", "Ga", "P", "Ga", "P", "Ga", "P", "Ga", "P", "Ga", "P", "Ga", "P", "Ga", "P", "Ga", "P", "Ga", "P", "Ga", "P", "Ga", "P", "Ga", "P", "Ga", "P", "Ga", "P", "Ga", "P", "Ga", "P", "Ga", "P", "Ga", "P", "Ga", "P", "Ga", "P", "Ga", "P", "Ga", "P", "Ga", "P", "P", "P", "P", "Ga", "Ga", "P", "Ga", "Ga", "Ga", "Ga", "Ga", "P", "P", "Ga", "P", "P", "Ga", "Na", "Na", "Ga", "Na", "P", "Na", "Na", "Na", "P", "P", "P", "Na", "Na", "Na", "Na", "Na", "Na", "Na", "Na", "Na", "Na", "Na", "Na"], "cartesian_positions_angstrom": [[5.76, 4.517, -17.466], [3.664, 10.009, -16.871], [7.469, 10.085, -16.852], [7.492, 2.69, -16.185], [0.055, 6.271, -16.226], [4.233, 6.48, -15.996], [4.277, 2.449, -15.941], [1.835, 0.821, -15.478], [5.926, 4.571, -13.986], [2.021, 3.949, -14.084], [1.59, 9.15, -14.102], [6.275, 7.315, -13.842], [6.153, 1.826, -13.786], [5.792, 10.028, -13.852], [0.665, 1.221, -13.349], [3.577, 1.0, -13.026], [0.592, 6.371, -12.992], [3.732, 6.611, -12.693], [3.787, 4.027, -11.727], [5.835, 2.821, -11.616], [3.789, 9.443, -11.709], [5.921, 8.287, -11.587], [0.071, 9.8, -11.624], [0.046, 4.338, -11.571], [1.752, 2.695, -11.481], [1.735, 8.171, -11.37], [5.788, 1.381, -9.71], [5.782, 6.823, -9.704], [3.853, 10.843, -9.737], [3.854, 5.367, -9.715], [1.948, 1.376, -9.57], [1.947, 6.798, -9.514], [0.023, 10.949, -9.593], [7.712, 5.485, -9.542], [5.77, 2.701, -7.736], [5.768, 8.172, -7.741], [1.955, 2.738, -7.667], [1.955, 8.209, -7.643], [3.871, 9.568, -7.73], [3.874, 4.1, -7.719], [7.704, 9.531, -7.71], [7.703, 4.06, -7.684], [-0.004, -0.004, -5.783], [5.784, 6.823, -5.795], [-0.006, 5.448, -5.777], [5.783, 1.366, -5.788], [3.866, 0.006, -5.782], [1.93, 6.805, -5.759], [3.867, 5.458, -5.782], [1.931, 1.354, -5.764], [1.927, 2.725, -3.854], [0.0, 9.538, -3.854], [1.927, 8.175, -3.854], [0.0, 4.088, -3.854], [5.781, 2.725, -3.854], [3.854, 9.538, -3.854], [5.781, 8.175, -3.854], [3.854, 4.088, -3.854], [3.854, 5.45, -1.927], [1.927, 1.362, -1.927], [3.854, 0.0, -1.927], [1.927, 6.812, -1.927], [0.0, 5.45, -1.927], [5.781, 1.362, -1.927], [0.0, 0.0, -1.927], [5.781, 6.812, -1.927], [5.781, 8.175, 0.0], [3.854, 4.088, 0.0], [5.781, 2.725, 0.0], [3.854, 9.538, 0.0], [1.927, 8.175, 0.0], [0.0, 4.088, 0.0], [1.927, 2.725, 0.0], [0.0, 9.538, 0.0], [0.0, 0.0, 1.927], [5.781, 6.812, 1.927], [0.0, 5.45, 1.927], [5.781, 1.362, 1.927], [3.854, 0.0, 1.927], [1.927, 6.812, 1.927], [3.854, 5.45, 1.927], [1.927, 1.362, 1.927], [1.927, 2.725, 3.854], [0.0, 9.538, 3.854], [1.927, 8.175, 3.854], [0.0, 4.088, 3.854], [5.781, 2.725, 3.854], [3.854, 9.538, 3.854], [5.781, 8.175, 3.854], [3.854, 4.088, 3.854], [3.874, 5.414, 5.809], [1.936, 1.372, 5.785], [3.87, 0.004, 5.761], [1.932, 6.756, 5.756], [-0.034, 5.449, 5.767], [5.768, 1.4, 5.82], [-0.019, 0.043, 5.72], [5.762, 6.812, 5.807], [7.688, 9.491, 7.552], [3.863, 9.474, 7.684], [7.684, 4.123, 7.72], [1.906, 8.162, 7.609], [1.909, 2.806, 7.656], [3.854, 4.131, 7.833], [5.776, 2.69, 7.815], [5.814, 8.056, 7.819], [3.739, 0.234, 9.277], [0.171, 10.783, 9.431], [0.16, 5.432, 9.674], [1.836, 1.558, 9.625], [1.911, 7.055, 9.672], [3.828, 5.556, 9.78], [5.822, 1.2, 9.823], [5.86, 6.816, 9.899], [1.38, 9.112, 10.952], [6.042, 3.665, 11.181], [5.766, 9.38, 11.161], [1.223, 3.892, 11.538], [3.654, 1.845, 11.789], [3.456, 4.562, 11.962], [0.513, 0.794, 12.093], [3.572, 7.29, 12.197], [0.038, 6.664, 12.344], [3.169, 10.046, 12.391], [1.35, 9.032, 13.381], [0.069, 3.123, 13.545], [5.433, 4.709, 14.234], [2.105, 4.797, 14.512], [1.936, 0.897, 14.743], [5.787, 1.028, 14.247], [3.723, 8.803, 15.266], [7.486, 8.602, 15.744], [7.739, 3.072, 16.75], [3.722, 3.094, 17.539], [2.158, 6.423, 17.644], [2.078, 10.772, 18.136], [5.902, 5.818, 17.717], [5.815, 11.336, 17.629]]}, "structure_relaxed_in_r2scan": {"lattice_angstrom": [[7.707, 0.0, 0.0], [0.0, 10.9, 0.0], [0.256, -1.462, 36.662]], "species": ["P", "Na", "Na", "Na", "Na", "Na", "Na", "P", "Na", "Na", "Na", "P", "P", "Na", "Ga", "Na", "Ga", "Na", "P", "Ga", "P", "Ga", "P", "P", "Ga", "Ga", "P", "P", "Ga", "Ga", "P", "P", "Ga", "Ga", "Ga", "Ga", "Ga", "Ga", "P", "P", "P", "P", "Ga", "P", "Ga", "P", "Ga", "P", "Ga", "P", "Ga", "P", "Ga", "P", "Ga", "P", "Ga", "P", "Ga", "P", "Ga", "P", "Ga", "P", "Ga", "P", "Ga", "P", "Ga", "P", "Ga", "P", "Ga", "P", "Ga", "P", "Ga", "P", "Ga", "P", "Ga", "P", "Ga", "P", "Ga", "P", "Ga", "P", "Ga", "P", "Ga", "P", "Ga", "P", "Ga", "P", "Ga", "P", "P", "P", "P", "Ga", "Ga", "P", "Ga", "Ga", "Ga", "Ga", "Ga", "P", "P", "Ga", "P", "P", "Ga", "Na", "Na", "Ga", "Na", "P", "Na", "Na", "Na", "P", "P", "P", "Na", "Na", "Na", "Na", "Na", "Na", "Na", "Na", "Na", "Na", "Na", "Na"], "cartesian_positions_angstrom": [[5.728, 4.496, -17.422], [3.693, 10.024, -16.938], [7.526, 10.065, -16.894], [7.498, 2.674, -16.171], [0.008, 6.29, -16.244], [4.25, 6.487, -16.009], [4.298, 2.413, -15.953], [1.858, 0.826, -15.444], [5.965, 4.577, -13.994], [2.019, 3.903, -14.099], [1.663, 9.171, -14.112], [6.262, 7.313, -13.826], [6.165, 1.825, -13.762], [5.782, 10.022, -13.889], [0.664, 1.193, -13.319], [3.592, 1.024, -12.971], [0.718, 6.382, -13.205], [3.747, 6.587, -12.691], [3.776, 4.004, -11.71], [5.852, 2.833, -11.609], [3.775, 9.436, -11.712], [5.915, 8.293, -11.622], [0.069, 9.805, -11.639], [0.047, 4.352, -11.598], [1.72, 2.699, -11.458], [1.703, 8.129, -11.427], [5.775, 1.376, -9.705], [5.774, 6.826, -9.713], [3.84, 10.832, -9.752], [3.838, 5.376, -9.719], [1.936, 1.361, -9.561], [1.935, 6.8, -9.528], [0.008, 10.938, -9.605], [7.706, 5.484, -9.567], [5.76, 2.703, -7.742], [5.756, 8.166, -7.751], [1.944, 2.74, -7.673], [1.946, 8.2, -7.662], [3.861, 9.566, -7.732], [3.864, 4.103, -7.719], [7.694, 9.521, -7.714], [7.693, 4.063, -7.693], [-0.01, -0.007, -5.793], [5.78, 6.822, -5.793], [-0.01, 5.448, -5.786], [5.779, 1.367, -5.786], [3.861, 0.006, -5.79], [1.926, 6.808, -5.76], [3.861, 5.46, -5.787], [1.925, 1.355, -5.764], [1.927, 2.725, -3.854], [0.0, 9.538, -3.854], [1.927, 8.175, -3.854], [0.0, 4.088, -3.854], [5.781, 2.725, -3.854], [3.854, 9.538, -3.854], [5.781, 8.175, -3.854], [3.854, 4.088, -3.854], [3.854, 5.45, -1.927], [1.927, 1.362, -1.927], [3.854, 0.0, -1.927], [1.927, 6.812, -1.927], [0.0, 5.45, -1.927], [5.781, 1.362, -1.927], [0.0, 0.0, -1.927], [5.781, 6.812, -1.927], [5.781, 8.175, 0.0], [3.854, 4.088, 0.0], [5.781, 2.725, 0.0], [3.854, 9.538, 0.0], [1.927, 8.175, 0.0], [0.0, 4.088, 0.0], [1.927, 2.725, 0.0], [0.0, 9.538, 0.0], [0.0, 0.0, 1.927], [5.781, 6.812, 1.927], [0.0, 5.45, 1.927], [5.781, 1.362, 1.927], [3.854, 0.0, 1.927], [1.927, 6.812, 1.927], [3.854, 5.45, 1.927], [1.927, 1.362, 1.927], [1.927, 2.725, 3.854], [0.0, 9.538, 3.854], [1.927, 8.175, 3.854], [0.0, 4.088, 3.854], [5.781, 2.725, 3.854], [3.854, 9.538, 3.854], [5.781, 8.175, 3.854], [3.854, 4.088, 3.854], [3.879, 5.41, 5.816], [1.936, 1.377, 5.792], [3.865, 0.0, 5.788], [1.93, 6.749, 5.748], [-0.044, 5.444, 5.778], [5.764, 1.397, 5.819], [-0.02, 0.047, 5.723], [5.759, 6.823, 5.81], [7.684, 9.492, 7.542], [3.845, 9.496, 7.718], [7.673, 4.108, 7.722], [1.91, 8.166, 7.59], [1.911, 2.801, 7.681], [3.863, 4.128, 7.834], [5.766, 2.652, 7.841], [5.796, 8.081, 7.825], [3.65, 0.105, 9.513], [0.144, 10.828, 9.404], [0.176, 5.434, 9.673], [1.808, 1.585, 9.661], [1.92, 7.049, 9.644], [3.846, 5.586, 9.774], [5.788, 1.172, 9.827], [5.888, 6.826, 9.885], [1.372, 9.099, 10.869], [6.045, 3.645, 11.16], [5.883, 9.348, 11.237], [1.227, 3.916, 11.535], [3.671, 1.902, 11.872], [3.456, 4.595, 11.922], [0.51, 0.778, 12.103], [3.63, 7.312, 12.258], [0.041, 6.671, 12.488], [3.296, 10.086, 12.188], [1.48, 9.125, 13.277], [0.079, 3.128, 13.475], [5.465, 4.691, 14.26], [2.141, 4.71, 14.538], [1.891, 0.927, 14.826], [5.849, 1.104, 14.391], [3.834, 8.818, 15.282], [7.553, 8.704, 15.712], [7.69, 3.138, 16.914], [3.829, 3.106, 17.482], [2.112, 6.46, 17.597], [2.029, 10.731, 18.188], [5.894, 5.982, 17.688], [5.874, 11.294, 17.682]]}}, {"contact_face": "(110)", "contact_strains_percent": [2.3, -6.9], "area_angstrom2": 84.0, "formula": "Ga56Na35P62", "electron_barrier_eV": 0.89, "hole_barrier_eV": 1.34, "interface_energy_J_per_m2": -0.12, "rough_electron_barriers_at_the_semiconductors_upper_and_lower_faces_from_the_field_in_its_middle_eV": [1.15, 0.63], "k_mesh": [4, 2, 1], "largest_force_eV_per_angstrom": 0.088, "relaxation_settled": true, "thickest_mixed_layer_angstrom": 3.3, "contact_atoms": 35, "contact_atoms_over_3.6_angstrom_from_the_semiconductors": 7, "structure_from_the_learned_potential": {"lattice_angstrom": [[3.854, 5.45, 0.0], [-11.561, 5.45, 0.0], [3.576, -2.202, 41.055]], "species": ["P", "P", "P", "P", "Na", "Na", "Na", "Na", "Ga", "Na", "Na", "Na", "Ga", "P", "Ga", "P", "P", "Ga", "P", "Ga", "P", "P", "P", "P", "Ga", "Ga", "Ga", "Ga", "Ga", "Ga", "Ga", "Ga", "P", "P", "P", "P", "Ga", "P", "Ga", "P", "Ga", "P", "Ga", "P", "Ga", "P", "Ga", "P", "Ga", "P", "Ga", "P", "Ga", "P", "Ga", "P", "Ga", "P", "Ga", "P", "Ga", "P", "Ga", "P", "Ga", "P", "Ga", "P", "Ga", "P", "Ga", "P", "Ga", "P", "Ga", "P", "Ga", "P", "Ga", "P", "Ga", "P", "Ga", "P", "Ga", "P", "Ga", "P", "Ga", "P", "Ga", "P", "P", "P", "P", "P", "Ga", "Ga", "Ga", "Ga", "Ga", "P", "Ga", "P", "Ga", "Ga", "P", "P", "Ga", "Ga", "Ga", "P", "P", "P", "P", "Ga", "Ga", "Ga", "P", "P", "Ga", "Na", "P", "Na", "Na", "Na", "Na", "Na", "P", "Na", "P", "P", "Na", "Na", "Na", "Na", "Na", "Na", "Na", "Na", "Na", "Na", "Na", "Na", "Na", "Na", "Na", "Na", "Na", "Na", "Na", "Na", "Na"], "cartesian_positions_angstrom": [[2.206, 6.539, -15.556], [-8.28, 7.094, -15.005], [-1.327, 7.372, -13.976], [-6.181, 7.48, -14.154], [-5.555, 10.095, -14.101], [-6.005, 4.676, -13.955], [-1.759, 4.599, -13.746], [2.193, 4.111, -13.919], [-2.897, 1.559, -13.61], [-3.838, 6.709, -12.962], [0.071, 1.436, -13.186], [-8.039, 6.635, -12.247], [-1.708, 8.23, -11.653], [-7.672, 4.013, -11.692], [-5.871, 8.314, -11.62], [-3.797, 4.289, -11.633], [-0.02, 4.091, -11.683], [-2.065, 2.696, -11.491], [-7.732, 9.763, -11.6], [1.911, 3.173, -10.96], [-1.886, 6.844, -9.722], [-5.814, 6.811, -9.737], [-1.962, 1.382, -9.571], [-9.562, 6.772, -9.588], [-3.828, 5.486, -9.647], [-7.631, 5.29, -9.637], [-0.016, 5.43, -9.639], [-7.727, 10.97, -9.564], [-5.801, 8.143, -7.748], [-1.876, 8.17, -7.741], [-1.95, 2.752, -7.662], [-9.611, 8.19, -7.638], [-3.851, 4.139, -7.711], [0.003, 4.072, -7.71], [-7.702, 4.025, -7.699], [-7.691, 9.556, -7.689], [-7.697, 5.434, -5.78], [-5.786, 6.81, -5.801], [-3.849, 5.465, -5.768], [-1.915, 6.819, -5.802], [0.0, 0.01, -5.755], [-9.622, 6.796, -5.765], [0.0, 5.449, -5.774], [-1.93, 1.36, -5.77], [-5.781, 8.175, -3.854], [-7.708, 4.088, -3.854], [-5.781, 2.725, -3.854], [-3.854, 4.088, -3.854], [1.927, 2.725, -3.854], [-7.708, 9.538, -3.854], [-1.927, 2.725, -3.854], [0.0, 4.088, -3.854], [-7.708, 5.45, -1.927], [-5.781, 6.812, -1.927], [-3.854, 5.45, -1.927], [-1.927, 6.812, -1.927], [0.0, 0.0, -1.927], [-9.634, 6.812, -1.927], [0.0, 5.45, -1.927], [-1.927, 1.362, -1.927], [-5.781, 8.175, 0.0], [-7.708, 4.088, 0.0], [-1.927, 8.175, 0.0], [-3.854, 4.088, 0.0], [1.927, 2.725, 0.0], [-7.708, 9.538, 0.0], [-1.927, 2.725, 0.0], [0.0, 4.088, 0.0], [-7.708, 5.45, 1.927], [-5.781, 6.812, 1.927], [-3.854, 5.45, 1.927], [-1.927, 6.812, 1.927], [0.0, 0.0, 1.927], [-9.634, 6.812, 1.927], [0.0, 5.45, 1.927], [-1.927, 1.362, 1.927], [-5.781, 8.175, 3.854], [-7.708, 4.088, 3.854], [-5.781, 2.725, 3.854], [-3.854, 4.088, 3.854], [1.927, 2.725, 3.854], [-7.708, 9.538, 3.854], [-1.927, 2.725, 3.854], [0.0, 4.088, 3.854], [-7.703, 5.444, 5.776], [-5.782, 6.8, 5.752], [-3.858, 5.43, 5.802], [-1.935, 6.798, 5.783], [-0.004, 0.015, 5.771], [-9.63, 6.811, 5.759], [-0.01, 5.448, 5.788], [-1.937, 1.365, 5.801], [-7.698, 4.058, 7.689], [-0.019, 4.07, 7.724], [-7.703, 9.575, 7.703], [-3.876, 4.062, 7.751], [-5.786, 8.182, 7.643], [-9.62, 8.211, 7.645], [-1.931, 8.125, 7.726], [-1.957, 2.705, 7.753], [-7.703, 5.451, 9.576], [-5.774, 6.794, 9.526], [0.002, 5.383, 9.679], [-9.614, 6.841, 9.532], [-7.708, 10.942, 9.642], [-3.886, 5.398, 9.709], [-1.95, 6.755, 9.679], [-1.966, 1.367, 9.726], [-5.795, 8.233, 11.333], [-9.275, 8.09, 11.476], [-2.018, 8.158, 11.573], [-7.776, 4.199, 11.587], [0.068, 3.907, 11.671], [-7.625, 9.699, 11.603], [-3.948, 4.08, 11.716], [-2.037, 2.679, 11.73], [-0.102, 5.76, 13.064], [-8.137, 6.32, 13.007], [-5.932, 7.013, 13.324], [-2.132, 6.777, 13.566], [-4.17, 5.528, 13.676], [0.471, 1.203, 13.213], [-2.131, 1.436, 13.852], [-5.968, 9.584, 13.909], [2.499, 3.842, 14.485], [-6.705, 4.033, 14.37], [-1.96, 4.095, 14.997], [-0.426, 7.54, 15.559], [-8.868, 6.317, 15.393], [-6.156, 7.335, 16.113], [-4.542, 4.803, 16.007], [-10.172, 4.823, 16.531], [-9.382, 7.346, 17.933], [0.244, 4.783, 18.283], [-3.095, 6.501, 17.695], [-7.138, 10.075, 19.199], [3.052, 6.604, 16.498], [-3.715, 3.282, 18.383], [-7.304, 4.706, 17.42], [1.462, 3.473, 21.532], [-1.228, 6.057, 21.05], [-3.682, 8.565, 20.825], [-9.953, 5.025, 22.605], [-1.708, 1.899, 21.298], [-4.552, 4.97, 21.163], [-7.253, 6.962, 20.994], [0.624, 5.115, 24.699], [-4.856, 2.704, 23.779], [-7.099, 5.11, 24.423], [-11.674, 6.587, 24.809], [-2.423, 4.619, 24.156], [-4.591, 7.292, 24.201], [-8.152, 8.542, 24.486]]}, "structure_relaxed_in_r2scan": {"lattice_angstrom": [[3.854, 5.45, 0.0], [-11.561, 5.45, 0.0], [3.49, -2.212, 41.085]], "species": ["P", "P", "P", "P", "Na", "Na", "Na", "Na", "Ga", "Na", "Na", "Na", "Ga", "P", "Ga", "P", "P", "Ga", "P", "Ga", "P", "P", "P", "P", "Ga", "Ga", "Ga", "Ga", "Ga", "Ga", "Ga", "Ga", "P", "P", "P", "P", "Ga", "P", "Ga", "P", "Ga", "P", "Ga", "P", "Ga", "P", "Ga", "P", "Ga", "P", "Ga", "P", "Ga", "P", "Ga", "P", "Ga", "P", "Ga", "P", "Ga", "P", "Ga", "P", "Ga", "P", "Ga", "P", "Ga", "P", "Ga", "P", "Ga", "P", "Ga", "P", "Ga", "P", "Ga", "P", "Ga", "P", "Ga", "P", "Ga", "P", "Ga", "P", "Ga", "P", "Ga", "P", "P", "P", "P", "P", "Ga", "Ga", "Ga", "Ga", "Ga", "P", "Ga", "P", "Ga", "Ga", "P", "P", "Ga", "Ga", "Ga", "P", "P", "P", "P", "Ga", "Ga", "Ga", "P", "P", "Ga", "Na", "P", "Na", "Na", "Na", "Na", "Na", "P", "Na", "P", "P", "Na", "Na", "Na", "Na", "Na", "Na", "Na", "Na", "Na", "Na", "Na", "Na", "Na", "Na", "Na", "Na", "Na", "Na", "Na", "Na", "Na"], "cartesian_positions_angstrom": [[2.234, 6.595, -15.516], [-8.246, 7.152, -14.976], [-1.319, 7.39, -13.926], [-6.176, 7.481, -14.079], [-5.526, 10.088, -14.264], [-6.029, 4.664, -14.066], [-1.698, 4.585, -13.873], [2.163, 4.142, -13.938], [-2.892, 1.602, -13.632], [-3.822, 6.692, -12.989], [0.084, 1.42, -13.183], [-8.079, 6.624, -12.253], [-1.719, 8.25, -11.661], [-7.676, 4.025, -11.695], [-5.874, 8.308, -11.655], [-3.787, 4.29, -11.62], [-0.045, 4.081, -11.699], [-2.064, 2.69, -11.506], [-7.737, 9.755, -11.612], [1.896, 3.157, -10.983], [-1.894, 6.859, -9.715], [-5.818, 6.82, -9.73], [-1.976, 1.361, -9.58], [-9.573, 6.761, -9.581], [-3.836, 5.502, -9.654], [-7.636, 5.293, -9.654], [-0.034, 5.42, -9.674], [-7.736, 10.954, -9.584], [-5.806, 8.144, -7.754], [-1.884, 8.173, -7.742], [-1.958, 2.739, -7.681], [-9.619, 8.182, -7.655], [-3.852, 4.142, -7.715], [-0.006, 4.068, -7.728], [-7.706, 4.035, -7.701], [-7.699, 9.554, -7.696], [-7.7, 5.433, -5.783], [-5.787, 6.814, -5.799], [-3.852, 5.46, -5.772], [-1.917, 6.819, -5.8], [-0.006, 0.005, -5.763], [-9.627, 6.798, -5.765], [-0.003, 5.439, -5.787], [-1.935, 1.362, -5.775], [-5.781, 8.175, -3.854], [-7.708, 4.088, -3.854], [-5.781, 2.725, -3.854], [-3.854, 4.088, -3.854], [1.927, 2.725, -3.854], [-7.708, 9.538, -3.854], [-1.927, 2.725, -3.854], [0.0, 4.088, -3.854], [-7.708, 5.45, -1.927], [-5.781, 6.812, -1.927], [-3.854, 5.45, -1.927], [-1.927, 6.812, -1.927], [0.0, 0.0, -1.927], [-9.634, 6.812, -1.927], [0.0, 5.45, -1.927], [-1.927, 1.362, -1.927], [-5.781, 8.175, 0.0], [-7.708, 4.088, 0.0], [-1.927, 8.175, 0.0], [-3.854, 4.088, 0.0], [1.927, 2.725, 0.0], [-7.708, 9.538, 0.0], [-1.927, 2.725, 0.0], [0.0, 4.088, 0.0], [-7.708, 5.45, 1.927], [-5.781, 6.812, 1.927], [-3.854, 5.45, 1.927], [-1.927, 6.812, 1.927], [0.0, 0.0, 1.927], [-9.634, 6.812, 1.927], [0.0, 5.45, 1.927], [-1.927, 1.362, 1.927], [-5.781, 8.175, 3.854], [-7.708, 4.088, 3.854], [-5.781, 2.725, 3.854], [-3.854, 4.088, 3.854], [1.927, 2.725, 3.854], [-7.708, 9.538, 3.854], [-1.927, 2.725, 3.854], [0.0, 4.088, 3.854], [-7.7, 5.446, 5.779], [-5.777, 6.804, 5.753], [-3.856, 5.429, 5.809], [-1.931, 6.801, 5.781], [0.001, 0.014, 5.777], [-9.626, 6.817, 5.758], [-0.006, 5.446, 5.797], [-1.932, 1.37, 5.803], [-7.693, 4.061, 7.687], [-0.012, 4.082, 7.734], [-7.697, 9.574, 7.702], [-3.867, 4.067, 7.755], [-5.782, 8.182, 7.653], [-9.618, 8.214, 7.652], [-1.924, 8.125, 7.732], [-1.946, 2.707, 7.768], [-7.705, 5.452, 9.584], [-5.769, 6.798, 9.534], [0.02, 5.394, 9.707], [-9.611, 6.842, 9.525], [-7.697, 10.941, 9.647], [-3.882, 5.401, 9.722], [-1.942, 6.759, 9.681], [-1.944, 1.376, 9.74], [-5.785, 8.233, 11.351], [-9.284, 8.094, 11.483], [-2.004, 8.15, 11.586], [-7.764, 4.204, 11.591], [0.091, 3.917, 11.67], [-7.615, 9.697, 11.608], [-3.937, 4.077, 11.713], [-2.01, 2.694, 11.752], [-0.076, 5.714, 13.169], [-8.133, 6.331, 13.013], [-5.908, 6.994, 13.33], [-2.127, 6.776, 13.561], [-4.142, 5.504, 13.687], [0.467, 1.199, 13.229], [-2.118, 1.493, 13.842], [-5.99, 9.565, 13.923], [2.428, 3.868, 14.6], [-6.699, 4.038, 14.376], [-1.899, 4.134, 15.132], [-0.436, 7.538, 15.576], [-8.824, 6.291, 15.417], [-6.131, 7.344, 16.139], [-4.531, 4.817, 16.005], [-10.192, 4.845, 16.517], [-9.396, 7.384, 17.936], [0.193, 4.759, 18.191], [-3.139, 6.492, 17.771], [-7.094, 10.086, 19.211], [3.046, 6.625, 16.447], [-3.836, 3.294, 18.461], [-7.322, 4.717, 17.491], [1.483, 3.52, 21.469], [-1.225, 6.024, 21.046], [-3.658, 8.592, 20.829], [-9.914, 5.126, 22.543], [-1.709, 1.89, 21.358], [-4.565, 5.032, 21.201], [-7.265, 6.937, 20.966], [0.688, 5.085, 24.638], [-4.865, 2.717, 23.661], [-7.14, 5.084, 24.406], [-11.689, 6.611, 24.758], [-2.45, 4.691, 24.205], [-4.673, 7.333, 24.138], [-8.081, 8.544, 24.291]]}}, {"contact_face": "(310)", "contact_strains_percent": [5.4, -5.8], "area_angstrom2": 84.0, "formula": "Ga53Na29P56", "electron_barrier_eV": 1.12, "hole_barrier_eV": 1.11, "interface_energy_J_per_m2": -0.01, "rough_electron_barriers_at_the_semiconductors_upper_and_lower_faces_from_the_field_in_its_middle_eV": [1.04, 1.2], "k_mesh": [4, 2, 1], "largest_force_eV_per_angstrom": 0.074, "relaxation_settled": true, "thickest_mixed_layer_angstrom": 3.4, "contact_atoms": 29, "contact_atoms_over_3.6_angstrom_from_the_semiconductors": 7, "structure_from_the_learned_potential": {"lattice_angstrom": [[3.854, 5.45, 0.0], [-11.561, 5.45, 0.0], [0.221, -0.701, 36.953]], "species": ["Na", "Na", "Na", "P", "Na", "Na", "Na", "Na", "P", "P", "P", "Ga", "Ga", "Ga", "Na", "P", "P", "P", "Ga", "P", "Ga", "Ga", "Ga", "Ga", "Ga", "Ga", "Ga", "P", "P", "P", "P", "Ga", "P", "Ga", "P", "Ga", "P", "Ga", "P", "Ga", "P", "Ga", "P", "Ga", "P", "Ga", "P", "Ga", "P", "Ga", "P", "Ga", "P", "Ga", "P", "Ga", "P", "Ga", "P", "Ga", "P", "Ga", "P", "Ga", "P", "Ga", "P", "Ga", "P", "Ga", "P", "Ga", "P", "Ga", "P", "Ga", "P", "Ga", "P", "Ga", "P", "Ga", "P", "Ga", "P", "Ga", "P", "P", "P", "P", "P", "Ga", "Ga", "Ga", "Ga", "Ga", "Ga", "Ga", "P", "P", "Ga", "P", "P", "P", "Ga", "P", "P", "Ga", "Ga", "Ga", "P", "Na", "Na", "Ga", "Ga", "P", "P", "P", "Na", "Na", "Na", "Na", "Na", "P", "Na", "Na", "Na", "Na", "Na", "Na", "Na", "Na", "Na", "Na", "Na", "Na", "Na", "Na"], "cartesian_positions_angstrom": [[-8.32, 8.604, -14.148], [-2.647, 3.601, -14.445], [-6.092, 4.515, -13.927], [0.357, 3.117, -13.438], [-4.034, 6.962, -13.107], [-0.722, 5.861, -12.824], [-9.766, 6.138, -12.452], [-1.387, 1.063, -12.443], [-4.037, 4.4, -11.942], [-7.84, 4.143, -11.681], [-7.869, 9.672, -11.57], [-1.892, 8.296, -11.56], [1.37, 3.49, -11.223], [-5.956, 8.532, -11.063], [-1.601, 3.668, -11.014], [-1.804, 6.734, -9.756], [-9.708, 6.972, -9.694], [-1.879, 1.422, -9.628], [-3.855, 5.464, -9.816], [-5.814, 6.796, -9.584], [-7.799, 5.507, -9.669], [0.284, 5.329, -9.622], [-7.711, 10.975, -9.507], [-1.891, 8.147, -7.791], [-1.922, 2.728, -7.694], [-9.634, 8.191, -7.66], [-5.783, 8.177, -7.633], [-3.847, 4.119, -7.813], [-7.705, 4.08, -7.762], [-7.693, 9.538, -7.659], [0.006, 4.101, -7.644], [-7.698, 5.426, -5.793], [-5.77, 6.785, -5.759], [-3.843, 5.43, -5.816], [-1.934, 6.83, -5.813], [-0.004, 0.017, -5.756], [-9.618, 6.795, -5.774], [-0.004, 5.476, -5.752], [-1.934, 1.378, -5.769], [-5.781, 8.175, -3.854], [-7.708, 4.088, -3.854], [-5.781, 2.725, -3.854], [-3.854, 4.088, -3.854], [1.927, 2.725, -3.854], [-7.708, 9.538, -3.854], [-1.927, 2.725, -3.854], [0.0, 4.088, -3.854], [-7.708, 5.45, -1.927], [-5.781, 6.812, -1.927], [-3.854, 5.45, -1.927], [-1.927, 6.812, -1.927], [0.0, 0.0, -1.927], [-9.634, 6.812, -1.927], [0.0, 5.45, -1.927], [-1.927, 1.362, -1.927], [-5.781, 8.175, 0.0], [-7.708, 4.088, 0.0], [-1.927, 8.175, 0.0], [-3.854, 4.088, 0.0], [1.927, 2.725, 0.0], [-7.708, 9.538, 0.0], [-1.927, 2.725, 0.0], [0.0, 4.088, 0.0], [-7.708, 5.45, 1.927], [-5.781, 6.812, 1.927], [-3.854, 5.45, 1.927], [-1.927, 6.812, 1.927], [0.0, 0.0, 1.927], [-9.634, 6.812, 1.927], [0.0, 5.45, 1.927], [-1.927, 1.362, 1.927], [-5.781, 8.175, 3.854], [-7.708, 4.088, 3.854], [-5.781, 2.725, 3.854], [-3.854, 4.088, 3.854], [1.927, 2.725, 3.854], [-7.708, 9.538, 3.854], [-1.927, 2.725, 3.854], [0.0, 4.088, 3.854], [-7.702, 5.454, 5.778], [-5.78, 6.824, 5.791], [-3.853, 5.471, 5.748], [-1.921, 6.814, 5.788], [-0.008, -0.005, 5.777], [-9.64, 6.803, 5.785], [-0.01, 5.428, 5.803], [-1.94, 1.345, 5.765], [-3.849, 4.098, 7.646], [-7.729, 9.521, 7.696], [-7.688, 4.084, 7.708], [-0.028, 4.061, 7.745], [-5.786, 8.203, 7.712], [-1.946, 2.695, 7.687], [-1.903, 8.176, 7.719], [-9.657, 8.156, 7.722], [-3.846, 5.485, 9.514], [-7.69, 5.478, 9.599], [-7.743, 10.849, 9.629], [-1.971, 1.291, 9.583], [-9.653, 6.758, 9.642], [-0.03, 5.349, 9.741], [-5.776, 6.88, 9.674], [-1.902, 6.842, 9.683], [-3.771, 4.224, 11.457], [-2.06, 2.708, 11.428], [-7.83, 9.627, 11.633], [-7.674, 4.161, 11.604], [-5.586, 2.877, 11.557], [-5.92, 8.328, 11.595], [-9.634, 8.126, 11.55], [-0.039, 3.999, 11.713], [-3.687, 6.661, 12.236], [-0.39, 1.171, 12.942], [-7.649, 5.961, 13.096], [0.747, 7.163, 13.56], [-9.506, 6.992, 13.836], [-1.548, 7.302, 13.777], [-5.801, 7.13, 13.762], [-1.552, 4.422, 14.071], [-4.854, 4.55, 14.117], [-6.638, 9.785, 14.279], [1.724, 4.305, 14.067], [-3.742, 8.451, 15.118], [1.917, 6.837, 15.58], [-7.516, 6.828, 16.039], [-0.72, 7.137, 16.489], [0.696, 1.709, 16.394], [-4.128, 5.952, 17.383], [-6.107, 9.523, 18.197], [1.855, 4.989, 17.773], [-6.638, 3.791, 18.613], [-8.391, 7.222, 19.388], [-1.905, 3.137, 18.27], [-5.148, 6.124, 20.516], [3.961, 6.222, 21.075], [-1.43, 6.616, 20.413], [-8.731, 3.908, 21.483], [0.905, 4.132, 21.169]]}, "structure_relaxed_in_r2scan": {"lattice_angstrom": [[3.854, 5.45, 0.0], [-11.561, 5.45, 0.0], [0.276, -0.664, 36.962]], "species": ["Na", "Na", "Na", "P", "Na", "Na", "Na", "Na", "P", "P", "P", "Ga", "Ga", "Ga", "Na", "P", "P", "P", "Ga", "P", "Ga", "Ga", "Ga", "Ga", "Ga", "Ga", "Ga", "P", "P", "P", "P", "Ga", "P", "Ga", "P", "Ga", "P", "Ga", "P", "Ga", "P", "Ga", "P", "Ga", "P", "Ga", "P", "Ga", "P", "Ga", "P", "Ga", "P", "Ga", "P", "Ga", "P", "Ga", "P", "Ga", "P", "Ga", "P", "Ga", "P", "Ga", "P", "Ga", "P", "Ga", "P", "Ga", "P", "Ga", "P", "Ga", "P", "Ga", "P", "Ga", "P", "Ga", "P", "Ga", "P", "Ga", "P", "P", "P", "P", "P", "Ga", "Ga", "Ga", "Ga", "Ga", "Ga", "Ga", "P", "P", "Ga", "P", "P", "P", "Ga", "P", "P", "Ga", "Ga", "Ga", "P", "Na", "Na", "Ga", "Ga", "P", "P", "P", "Na", "Na", "Na", "Na", "Na", "P", "Na", "Na", "Na", "Na", "Na", "Na", "Na", "Na", "Na", "Na", "Na", "Na", "Na", "Na"], "cartesian_positions_angstrom": [[-8.389, 8.694, -14.176], [-2.852, 3.531, -14.486], [-6.113, 4.535, -13.95], [0.35, 3.084, -13.386], [-4.026, 7.006, -13.18], [-0.94, 5.689, -12.977], [-9.77, 6.126, -12.46], [-1.471, 1.044, -12.458], [-4.028, 4.476, -11.947], [-7.824, 4.123, -11.697], [-7.88, 9.663, -11.562], [-1.786, 8.195, -11.722], [1.346, 3.494, -11.204], [-5.946, 8.541, -11.065], [-1.645, 3.673, -10.954], [-1.778, 6.759, -9.754], [-9.7, 6.967, -9.684], [-1.872, 1.406, -9.615], [-3.834, 5.513, -9.826], [-5.823, 6.795, -9.583], [-7.797, 5.486, -9.698], [0.27, 5.331, -9.611], [-7.699, 10.974, -9.514], [-1.87, 8.148, -7.804], [-1.925, 2.728, -7.689], [-9.641, 8.185, -7.658], [-5.783, 8.173, -7.642], [-3.836, 4.13, -7.824], [-7.7, 4.074, -7.777], [-7.693, 9.533, -7.663], [0.001, 4.094, -7.628], [-7.694, 5.417, -5.806], [-5.766, 6.786, -5.759], [-3.832, 5.431, -5.825], [-1.926, 6.842, -5.809], [-0.001, 0.013, -5.761], [-9.614, 6.792, -5.77], [-0.006, 5.479, -5.751], [-1.928, 1.375, -5.764], [-5.781, 8.175, -3.854], [-7.708, 4.088, -3.854], [-5.781, 2.725, -3.854], [-3.854, 4.088, -3.854], [1.927, 2.725, -3.854], [-7.708, 9.538, -3.854], [-1.927, 2.725, -3.854], [0.0, 4.088, -3.854], [-7.708, 5.45, -1.927], [-5.781, 6.812, -1.927], [-3.854, 5.45, -1.927], [-1.927, 6.812, -1.927], [0.0, 0.0, -1.927], [-9.634, 6.812, -1.927], [0.0, 5.45, -1.927], [-1.927, 1.362, -1.927], [-5.781, 8.175, 0.0], [-7.708, 4.088, 0.0], [-1.927, 8.175, 0.0], [-3.854, 4.088, 0.0], [1.927, 2.725, 0.0], [-7.708, 9.538, 0.0], [-1.927, 2.725, 0.0], [0.0, 4.088, 0.0], [-7.708, 5.45, 1.927], [-5.781, 6.812, 1.927], [-3.854, 5.45, 1.927], [-1.927, 6.812, 1.927], [0.0, 0.0, 1.927], [-9.634, 6.812, 1.927], [0.0, 5.45, 1.927], [-1.927, 1.362, 1.927], [-5.781, 8.175, 3.854], [-7.708, 4.088, 3.854], [-5.781, 2.725, 3.854], [-3.854, 4.088, 3.854], [1.927, 2.725, 3.854], [-7.708, 9.538, 3.854], [-1.927, 2.725, 3.854], [0.0, 4.088, 3.854], [-7.704, 5.456, 5.779], [-5.778, 6.826, 5.791], [-3.853, 5.468, 5.75], [-1.919, 6.815, 5.787], [-0.007, -0.004, 5.778], [-9.64, 6.81, 5.788], [-0.007, 5.427, 5.803], [-1.938, 1.35, 5.767], [-3.846, 4.098, 7.653], [-7.726, 9.526, 7.699], [-7.686, 4.093, 7.711], [-0.024, 4.065, 7.749], [-5.784, 8.203, 7.714], [-1.941, 2.694, 7.693], [-1.906, 8.175, 7.718], [-9.654, 8.158, 7.729], [-3.84, 5.484, 9.523], [-7.685, 5.486, 9.609], [-7.736, 10.851, 9.638], [-1.967, 1.287, 9.578], [-9.65, 6.765, 9.648], [-0.025, 5.349, 9.75], [-5.767, 6.884, 9.674], [-1.896, 6.841, 9.675], [-3.756, 4.218, 11.472], [-2.047, 2.697, 11.433], [-7.827, 9.634, 11.645], [-7.671, 4.158, 11.593], [-5.586, 2.885, 11.552], [-5.913, 8.328, 11.599], [-9.623, 8.12, 11.57], [-0.026, 4.0, 11.728], [-3.678, 6.666, 12.214], [-0.373, 1.181, 12.971], [-7.624, 5.921, 13.155], [0.763, 7.192, 13.578], [-9.483, 7.026, 13.801], [-1.529, 7.316, 13.748], [-5.779, 7.149, 13.732], [-1.586, 4.457, 14.053], [-4.86, 4.572, 14.212], [-6.591, 9.795, 14.31], [1.729, 4.322, 14.123], [-3.737, 8.426, 15.171], [1.93, 6.9, 15.582], [-7.462, 6.844, 16.046], [-0.722, 7.118, 16.485], [0.739, 1.676, 16.375], [-4.087, 5.976, 17.476], [-6.148, 9.5, 18.216], [1.87, 5.034, 17.81], [-6.644, 3.814, 18.542], [-8.435, 7.166, 19.363], [-1.902, 3.184, 18.247], [-5.16, 6.15, 20.504], [3.93, 6.227, 21.125], [-1.463, 6.597, 20.37], [-8.735, 3.956, 21.414], [0.902, 4.053, 21.128]]}}], "notes_on_the_results": {"notes": ["in cells 1, 2 and 3 the two interfaces together are rich in the semiconductor's anions, as the search could choose among a face's endings and add atoms; a real contact with fewer to draw on could have another barrier", "in all of its cells the two crystals have mixed, so the interface isn't abrupt: the barrier there is that of the mixed layer found, and not of the contact's own crystal and face, and the interface energy includes the heat of that reaction, as far as this thin cell and short search let it go", "the search could add or remove atoms at the chemical potentials given, as if from a reservoir, and the interface energy includes what that gained; had the two crystals been their only source, with pure elements left over, the same cells would give 0.10 J/m², or less if those elements reacted in turn", "in cells 1, 2 and 4 the thin contact has sheared, changed its structure or lost its order, as most atoms in its middle have left its crystal's sites, and the interface energy includes what that gained"]}, "run_times": ["structure search with the learned potential PET-MAD, 5 runs (138 to 179 atoms): 442 to 677 s each on 16 vCPUs (AMD EPYC, Intel Xeon).", "r²SCAN relaxation in our DFT code, 4 runs (138 to 179 atoms): 192 to 295 s each on 16 vCPUs (AMD EPYC, Intel Xeon).", "r²SCAN single point in our DFT code (179 atoms): 637 s on 16 vCPUs (AMD EPYC).", "r²SCAN single point in our DFT code, 3 runs (138 to 153 atoms): 158 to 265 s each on 16 vCPUs (AMD EPYC, Intel Xeon)."]}